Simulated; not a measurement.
{"formula": "RuGa", "space_group": "Pm-3m", "property": "phonon spectrum", "method": {"name": "harmonic phonons by finite displacements in r²SCAN", "program": "The DFT code for the forces and phonopy 4.13 for the interpolation, with our own scripts for the force constants and sums", "known_error": "In our tests on crystals that r²SCAN makes metals without moments, the entropy at 298 K was typically 2% from the measured one and at worst 13% too low (13 crystals), the highest optical frequency at Γ, without any longitudinal shift, typically 4% and at worst 14% (14), and the zone's boundary wasn't tested."}, "notes": ["The force constants are from frozen waves at 10 distinct wavevectors, on a superlattice that is at least 11 Å across.", "The electrons are smeared by 0.15 eV, which weakens any anomaly that comes from the Fermi surface.", "The sums over the modes are given whether or not the crystal survives to each temperature, and leave out anharmonicity, thermal expansion and the electrons' part.", "The k-points can move a metal's low modes far: in our tests a denser mesh raised one by half in one metal, and made a large imaginary one real in another.", "An instability that the Fermi surface causes between the calculated wavevectors could be missed, as could a weak one to a uniform strain.", "The Debye temperature is that of a Debye spectrum with the same mean frequency, and can lie far from the usual one, which rests on the sound waves.", "The dispersion's lines are in the reciprocal axes of the conventional cell, and run from Γ up to the wave that doubles the primitive cell. A point with * is interpolated, which is least sure for the lowest branches, and can make a real mode imaginary."], "caution": "The crystal's structure or ground state is in some doubt; see the notes after the results.", "structure": {"cell": {"a": 2.998}, "sites": [["Ru", "1a", 0, 0, 0], ["Ga", "1b", 0.5, 0.5, 0.5]], "relaxed_in": "r²SCAN", "starting_structure": "a measured one from the Crystallography Open Database"}, "values": {"has_imaginary_modes": false, "highest_frequency_cm-1": 260, "optical_frequencies_at_gamma_cm-1": [220, 220, 220], "frequencies_at_zone_boundary_cm-1": {"M": [83, 83, 136, 162, 260, 260], "X": [112, 112, 181, 181, 207, 220], "R": [134, 134, 134, 218, 218, 218]}, "dispersion_cm-1": {"(ζ, 0, 0)": {"ζ = 0": [0, 0, 0, 220, 220, 220], "ζ = 1/8*": [49, 49, 72, 216, 216, 221], "ζ = 1/4": [87, 87, 136, 204, 204, 224], "ζ = 3/8*": [107, 107, 184, 188, 188, 225], "ζ = 1/2": [112, 112, 181, 181, 207, 220]}, "(ζ, ζ, 0)": {"ζ = 0": [0, 0, 0, 220, 220, 220], "ζ = 1/8*": [49, 66, 108, 211, 212, 223], "ζ = 1/4": [78, 100, 164, 190, 206, 234], "ζ = 3/8*": [84, 121, 121, 170, 244, 251], "ζ = 1/2": [83, 83, 136, 162, 260, 260]}, "(ζ, ζ, ζ)": {"ζ = 0": [0, 0, 0, 220, 220, 220], "ζ = 1/8*": [68, 68, 128, 204, 219, 219], "ζ = 1/4": [113, 113, 148, 214, 219, 219], "ζ = 3/8*": [127, 135, 135, 219, 219, 231], "ζ = 1/2": [134, 134, 134, 218, 218, 218]}}, "density_of_states": {"bin_width_cm-1": 20, "percent_of_modes": [0, 0, 1, 2, 8, 17, 13, 6, 6, 10, 10, 20, 7]}, "mean_frequency_cm-1": 167, "mean_frequency_by_element_cm-1": {"Ru": 148, "Ga": 185}, "debye_temperature_of_the_mean_frequency_K": 320, "widest_gap_cm-1": 0, "zero_point_energy_meV_per_atom": 31.1, "vibrational_free_energy_meV_per_atom": {"50 K": 31, "100 K": 28, "200 K": 10, "298 K": -19, "600 K": -151, "1000 K": -384}, "vibrational_entropy_J_per_K_mol_atoms": {"50 K": 2.5, "100 K": 10.2, "200 K": 23.5, "298 K": 32.6, "600 K": 49.5, "1000 K": 62.1}, "isochoric_heat_capacity_J_per_K_mol_atoms": {"50 K": 6.4, "100 K": 15.7, "200 K": 21.9, "298 K": 23.5, "600 K": 24.6, "1000 K": 24.8}, "isochoric_specific_heat_at_298_K_J_per_g_K": 0.275, "mean_on_site_force_constant_N_per_m": {"Ru": 148, "Ga": 152}, "rms_displacement_along_one_axis_at_298_K_Å": {"Ru": 0.07, "Ga": 0.069}, "rms_displacement_along_one_axis_at_0_K_Å": {"Ru": 0.036, "Ga": 0.038}}, "ground_state": {"method": "r²SCAN", "program": "dft", "energy_above_hull_meV_per_atom": 5, "magnetic_order": "none"}, "notes_on_the_results": {"notes": ["The zone's boundary is listed only where a wave doubles the cell. The softest mode there has 54% of its kinetic energy on Ru and 46% on Ga. Ga moves furthest.", "The spectrum has no gap wider than 6 cm⁻¹.", "The remaining notes are on the crystal's structure and ground state.", "Learned potentials relaxed some other structures of this formula and put them higher, and DFT didn't calculate them, so one may still be lower."]}, "run_times": {"this_property": ["r²SCAN single point, 3 runs: from 8 s (2 atoms, 8,192 k-points) to 3.4 min (4 atoms, 4,096 k-points) on 4 vCPUs, summing to 5.5 min.", "r²SCAN single point, 5 runs: from 12 s (2 atoms, 8,192 k-points) to 55 s (4 atoms, 4,096 k-points) on 16 vCPUs, summing to 2.4 min.", "r²SCAN single point, 4 runs (8 atoms, 2,048 k-points): 4 s each on one H100 GPU, summing to 17 s.", "phonopy, phonon spectrum and thermal properties from given force constants (2 atoms): 1 s on 4 vCPUs (AMD EPYC).", "phonopy, phonon density of states from given force constants (2 atoms): 2 s on 4 vCPUs (AMD EPYC).", "phonopy, phonon dispersion from given force constants (2 atoms): 1 s on 4 vCPUs (Intel Xeon).", "Together these used 60 vCPU-minutes and 17 s of an H100."]}}